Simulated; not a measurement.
{"formula": "Ce2Ni5B4", "space_group": "C2/m", "property": "Bader charges", "method": {"name": "r²SCAN, with Bader's analysis of the density", "program": "our DFT code", "known_error": "In our tests on over 100 crystals, our DFT code's and VASP's mean charges of an element differed by 0.01 e in the median, and by about 0.3 e at most, in perchlorates, where our DFT code's match a calculation with all the electrons."}, "notes": ["Sites are numbered by element in the order of the structure's list, and are given only where an element's atoms differ by 0.05 e or more.", "A Bader charge is not an oxidation state: in a salt it's usually smaller, and in an alloy it also counts how the atoms share the space.", "Our own script averages the atoms' charges, and gives any maximum of the density on a bond between two like atoms of a non-metal or metalloid to those atoms.", "Electrons between the atoms, as in an electride, count as an atom's unless the density has a maximum there.", "The remaining notes are on the crystal's structure and ground state.", "r²SCAN leaves the 4f electron of trivalent Ce at the Fermi level, which can make an insulator a metal. A partly filled 4f shell has several states in r²SCAN, and a calculation can end in one that is up to 0.1 eV per atom above the lowest.", "r²SCAN can give a metal moments that are too large, or that the real one lacks, and can choose the wrong order."], "values": {"mean_charges_e": {"Ce": 1.51, "Ni": -0.21, "B": -0.49}, "charges_of_unlike_sites_e": {"Ni1": -0.37, "Ni2": -0.17, "B1": -0.41, "B2": -0.57}, "mean_basin_volumes_Å3": {"Ce": 18.7, "Ni": 12.5, "B": 8.5}}, "structure": {"cell": {"a": 9.653, "b": 5.097, "c": 6.603, "beta": 124.32}, "sites": [["Ce", "4i", 0.268, 0, 0.8472], ["Ni", "2a", 0, 0, 0], ["Ni", "8j", 0.0789, 0.2552, 0.374], ["B", "4i", 0.2217, 0, 0.334], ["B", "4i", 0.4037, 0, 0.3571]], "relaxed_in": "r²SCAN", "starting_structure": "a calculated one from the Materials Project"}, "ground_state": {"method": "r²SCAN", "program": "our DFT code", "energy_above_hull_meV_per_atom": 14, "magnetic_order": "antiferromagnetic"}, "run_times": {"this_property": ["Our DFT code, r²SCAN single point with Bader charges (22 atoms, 336 k-points, spin-polarised): 3.9 min on 16 vCPUs (AMD EPYC)."]}}